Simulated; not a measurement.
{"formula": "Ba2CrS3", "space_group": "Pnma", "property": "lattice thermal conductivity", "of": {"temperature_K": 300}, "method": {"name": "the phonons' Boltzmann equation with three-phonon, four-phonon and isotope scattering but none by electrons or spins, and wave-like tunnelling between branches, on forces from r²SCAN+rVV10", "program": "The DFT code, phono3py 4.13 and FourPhonon 1.3, with our own scripts for the force constants", "known_error": "In our test on six metals, against the lattice's part in published calculations that have the electrons' scattering, three came within 15% and three were about 2 to 4 times too high, and four carbides and nitrides that we checked for their high values were 4 to 9 times too high."}, "notes": ["The crystal is taken as perfectly ordered, and any mixing of its elements on one kind of site, as in a solid solution, would usually lower the conductivity, and greatly if their masses differ widely.", "The conductivity is a mean over directions, for the perfect lattice as it is at 0 K, whether or not that survives to this temperature.", "The force constants were fitted to the forces in 58 randomly displaced supercells, without the long-range forces of Born charges, which need a gap.", "The forces are those of the antiferromagnetic state that was calculated, at 0 K. Heat that the spins carry is left out, and so is their scattering of phonons. That scattering would lower the lattice's part, above all where the spins are disordered.", "The strongest bonds set the cubic forces' share, which says little of a loosely held atom.", "The carriers' medians are weighted by the heat that each mode carries, and that of the free path needn't be the product of the other two. These medians follow whichever modes still carry the heat, so more scattering can raise them.", "The carriers' speed along a direction is only its part that way, and the figures that name no direction are of the mean.", "Branches are counted from the lowest at each wavevector.", "The phonons' mesh has 273 wavevectors, and a listed mode's share of the heat is that of all its equivalent wavevectors together. The modes nearest Γ also stand for the longer waves that the mesh misses, so their shares, and those of the lowest frequencies, depend on the mesh.", "Tunnelling between branches is in the conductivity, and is left out of the shares of the heat and of the medians.", "An element's sites are numbered in the order in which the structure lists them.", "The heat capacity and the diffusivity too are the vibrations' alone.", "The supercells' electrons are smeared by 0.2 eV, which weakens any anomaly that comes from the Fermi surface.", "Wavevectors q are in the reciprocal axes of the conventional cell.", "The remaining notes are on the crystal's structure and ground state.", "Without a U, r²SCAN+rVV10 can turn an insulating sulfide or selenide with moments into a metal, as r²SCAN did GaV₄S₈ in our tests, though most such metals had no gap in HSE06 either.", "r²SCAN+rVV10 can give a metal moments that are too large, or that the real one lacks, and can choose the wrong order.", "r²SCAN puts the magnetic metals Cr, Fe and Co too low in energy beside many of their compounds, so this crystal's energy above the hull may be too high."], "caution": "The crystal's structure or ground state is in some doubt; see the notes after the results.", "values": {"conductivity_W_per_m_K": 1.8, "conductivity_by_axis_W_per_m_K": {"a": 1.6, "b": 2.6, "c": 1.3}, "isotopically_pure_conductivity_W_per_m_K": 1.9, "conductivity_in_100_nm_grains_W_per_m_K": 1.4, "conductivity_by_axis_within_one_100_nm_grain_W_per_m_K": {"a": 1.1, "b": 2.1, "c": 0.92}, "frequency_below_which_heat_is_carried_in_100_nm_grains_cm-1": {"50%": 50, "90%": 129}, "percent_of_heat_by_the_lowest_three_branches_in_100_nm_grains": 45, "lattice_thermal_diffusivity_mm2_per_s": 1.3, "isochoric_heat_capacity_MJ_per_m3_K": 1.46, "heat_carriers": {"median_free_path_nm": 24, "median_speed_km_per_s": 2.0, "median_lifetime_ps": 11, "percent_of_heat_capacity_that_carries_half_the_heat": 1.1}, "heat_carriers_along_the_best_direction": {"median_speed_km_per_s": 1.3, "median_lifetime_ps": 7.5, "percent_of_heat_capacity_that_carries_half_the_heat": 1.8}, "heat_carriers_along_the_worst_direction": {"median_speed_km_per_s": 1.6, "median_lifetime_ps": 16, "percent_of_heat_capacity_that_carries_half_the_heat": 0.27}, "frequency_below_which_heat_is_carried_cm-1": {"50%": 40, "90%": 113}, "percent_of_heat_by_frequency_cm-1": {"0 to 20": 12, "20 to 40": 39, "40 to 60": 20, "60 to 80": 13, "80 to 100": 5, "100 to 120": 2, "120 to 140": 2, "140 to 160": 0, "160 to 180": 0, "180 to 200": 1, "over 200": 5}, "percent_of_heat_by_branch": {"1": 22, "2": 17, "3": 15, "4": 5, "5": 10, "6": 3, "7 to 72": 28}, "modes_that_carry_the_most_heat": [{"branch": 3, "at": "q = (1/7, 0, 0)", "equivalent_wavevectors": 2, "frequency_cm-1": 21, "speed_km_per_s": 3.8, "lifetime_ps": 49, "percent_of_heat": 3.3}, {"branch": 5, "at": "q = (1/7, 0, 1/3)", "equivalent_wavevectors": 4, "frequency_cm-1": 35, "speed_km_per_s": 3.8, "lifetime_ps": 22, "percent_of_heat": 3.0}, {"branch": 3, "at": "q = (0, 1/13, 0)", "equivalent_wavevectors": 2, "frequency_cm-1": 25, "speed_km_per_s": 4.1, "lifetime_ps": 32, "percent_of_heat": 2.7}, {"branch": 5, "at": "q = (0, 1/13, 1/3)", "equivalent_wavevectors": 4, "frequency_cm-1": 35, "speed_km_per_s": 3.8, "lifetime_ps": 16, "percent_of_heat": 2.2}, {"branch": 5, "at": "q = (1/7, 1/13, 1/3)", "equivalent_wavevectors": 8, "frequency_cm-1": 42, "speed_km_per_s": 3.6, "lifetime_ps": 9.8, "percent_of_heat": 2.1}, {"branch": 1, "at": "q = (0, 0, 1/3)", "equivalent_wavevectors": 2, "frequency_cm-1": 15, "speed_km_per_s": 2.2, "lifetime_ps": 60, "percent_of_heat": 1.8}, {"branch": 1, "at": "q = (1/7, 1/13, 1/3)", "equivalent_wavevectors": 8, "frequency_cm-1": 21, "speed_km_per_s": 2.1, "lifetime_ps": 26, "percent_of_heat": 1.8}, {"branch": 3, "at": "q = (1/7, 1/13, 0)", "equivalent_wavevectors": 4, "frequency_cm-1": 34, "speed_km_per_s": 3.8, "lifetime_ps": 14, "percent_of_heat": 1.8}], "heat_capacity_weighted_anharmonic_linewidth_percent_of_frequency": 2.0, "cubic_forces_at_classical_thermal_displacements_percent_of_harmonic": 23, "four_phonon_percent_of_heat_carrying_phonons_scattering": 7, "tunnelling_percent_of_conductivity": 8}, "structure": {"cell": {"a": 8.643, "b": 4.4, "c": 16.87}, "sites": [["Ba", "4c", 0.0923, 0.25, 0.2108], ["Ba", "4c", 0.2408, 0.25, 0.955], ["Cr", "4c", 0.121, 0.25, 0.6318], ["S", "4c", 0.1713, 0.25, 0.7708], ["S", "4c", 0.3681, 0.25, 0.5688], ["S", "4c", 0.4798, 0.25, 0.1051]], "relaxed_in": "r²SCAN+rVV10", "starting_structure": "a guess, made by putting other elements into another crystal's structure, and relaxing or resizing it with learned potentials"}, "ground_state": {"method": "r²SCAN+rVV10", "program": "dft", "energy_above_hull_meV_per_atom": 60, "magnetic_order": "antiferromagnetic", "kind_of_order_is_decided_in_this_method": false}, "notes_on_the_results": {"notes": ["In r²SCAN+rVV10 the crystal has no gap, or one of under 0.1 eV. Heat that electrons carry, which is most of a good metal's, is left out, and so is their scattering of phonons. In our test, InAs, InSb and black phosphorus, whose calculated gaps are under 0.1 eV, came within 13% of their measured conductivities. Cu, TiC and θ-TaN came within 15% of the lattice's part in published calculations that have that scattering, but W was 4 times as high. Al was about 2 to 3.5 times as high as published even without it. TiN, HfN, TaC and NbC, which were checked for their high values, were 4 to 9 times as high as published lattice parts.", "The conductivity would be 7% higher without four-phonon scattering, and 2% lower in the relaxation-time approximation.", "Our own correction for the longest sound waves, which phono3py's mesh samples poorly, gives 12% of the conductivity.", "The grains' walls are taken to scatter every phonon. The conductivity in grains includes 0.15 W/(m K) of tunnelling, which was calculated again with the walls' scattering added to the modes' widths. The values by axis within one grain include tunnelling.", "Tunnelling isn't calculated again for the mean values without four-phonon scattering and with one isotope of each element, but is held at 0.15 W/(m K).", "By the fitted force constants, the lowest optical mode at Γ is 39 cm⁻¹, moving the atoms mostly along a, with 75% of its kinetic energy on Ba (63% on Ba1 and 11% on Ba2) and 18% on S (14% on S1); and the lowest mode of the waves that double the cell, at q = (0, 0, 1/2), is 22 cm⁻¹, moving the atoms mostly along a, with 67% of its kinetic energy on Ba (35% on Ba1 and 32% on Ba2), 22% on S and 12% on Cr. Under 40 cm⁻¹ the fit can be off by tens of cm⁻¹, and can hide a weak instability. A mode can be low because its atoms are heavy, so these shares needn't show which atom is held most loosely.", "A separate calculation of its harmonic spectrum, by frozen waves, found no imaginary mode at its own wavevectors.", "The remaining notes are on the crystal's structure and ground state.", "The magnetic order is undecided, since the lowest states are too close to rank with confidence."]}, "run_times": {"this_property": ["Drawing of randomly displaced supercells: 2 s on 4 vCPUs (AMD EPYC).", "r²SCAN+rVV10 single point, 62 runs (spin-polarised): from 56 s (72 atoms, 12 k-points) to 12 min (120 atoms, 16 k-points) on 16 vCPUs, summing to 4.9 h.", "phono3py and FourPhonon, phonon Boltzmann transport with three-phonon scattering and randomly sampled four-phonon processes, after a fit of force constants to given forces (24 atoms, 273 three-phonon q-points): 4.5 min on 16 vCPUs (AMD EPYC).", "Together these used 79 vCPU-hours."]}}